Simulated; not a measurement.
{"formula": "Ca2BiGaO6", "space_group": "P2_1/c", "property": "relaxed structure and formation energy", "method": {"name": "r²SCAN", "program": "dft", "known_error": "On oxides and halides in our tests, it missed measured formation enthalpies by 0.07 eV per atom and volumes by 1% on average. Its competing phases and elements may have used any of our builds. Put on one zero, their energies agreed within 0.13 meV per atom in nine of ten, but about one magnetic run in fifty ended in another state."}, "notes": ["A learned potential took the relaxation's first steps, and DFT finished it. No distortion of lower symmetry was looked for, except any that an order of spins or orbitals brings, so the crystal may be unstable against one.", "The values with spin–orbit coupling rest on a further run, with no atom moved. All the others leave it out. In our tests on four compounds of Pb, formation energies lay 0.12 eV per atom below measured enthalpies on average without the coupling, and 0.03 below with it.", "The hull is built from a list of measured and predicted phases of these elements, in the same method. Most of those were relaxed by a learned potential and then loosely by DFT, which in a few left the potential's cell as it was.", "Without spin–orbit coupling, which lowers free atoms of Tl, Pb, Bi and Po, the cohesive energy is too high.", "A label such as O1 counts that element's sites, in the structure's order.", "The gap in r²SCAN is typically 20 to 30% too narrow, by our tests."], "values": {"formation_energy_eV_per_atom": -2.211, "energy_above_hull_meV_per_atom": 8, "cohesive_energy_eV_per_atom": 4.84, "band_gap_eV": 1.91, "gap_is_direct": false, "least_direct_gap_eV": 2.03, "density_g_per_cm3": 6.21, "volume_Å3_per_atom": 12.16, "magnetic_order": "none", "formation_energy_with_spin_orbit_eV_per_atom": -2.165, "band_gap_with_spin_orbit_eV": 1.93, "least_direct_gap_with_spin_orbit_eV": 2.05, "dimensions_of_bonding": 3, "is_polar": false, "nearest_neighbours_Å": {"Ga–O": 2.0, "Bi–O": 2.1, "Ca–O": 2.33}, "neighbours": {"Ca": "8 O at 2.33 to 2.80 Å [1 more O at 3.26 Å]", "Bi": "6 O (4 at 2.10 and 2 at 2.11 Å) [BiO₆ octahedron]", "Ga": "6 O at 2.00 Å [GaO₆ octahedron]", "O1": "1 Ga at 2.00 Å, 1 Bi at 2.10 Å and 2 Ca at 2.33 and 2.39 Å", "O2": "1 Ga at 2.00 Å, 1 Bi at 2.10 Å and 3 Ca (1 at 2.34, 1 at 2.59 and 1 at 2.80 Å)", "O3": "1 Ga at 2.00 Å, 1 Bi at 2.11 Å and 3 Ca (1 at 2.35, 1 at 2.60 and 1 at 2.76 Å)"}, "shortest_distances_of_other_pairs_Å": {"Ca–Ga": 3.18, "Ca–Bi": 3.19, "Ca–Ca": 3.83, "Bi–Ga": 3.92}, "lowest_mixture_of_other_formulas": [{"formula": "Ca4Bi2O9", "space_group": "P2_1/c", "share_of_atoms": 0.375, "formation_energy_eV_per_atom": -2.258, "structure_is_by_analogy": true}, {"formula": "CaGa2O4", "space_group": "Pna2_1", "share_of_atoms": 0.35, "formation_energy_eV_per_atom": -2.459, "structure_is_from": "the Materials Project"}, {"formula": "Ca2Bi2O7", "space_group": "Imma", "share_of_atoms": 0.275, "formation_energy_eV_per_atom": -1.86, "structure_is_by_analogy": true}], "energy_above_that_mixture_meV_per_atom": 8}, "structure": {"cell": {"a": 5.487, "b": 5.65, "c": 9.539, "beta": 124.71}, "sites": [["Ca", "4e", 0.2663, 0.0554, 0.7512], ["Bi", "2a", 0, 0, 0], ["Ga", "2d", 0.5, 0, 0.5], ["O", "4e", 0.1553, 0.0369, 0.2575], ["O", "4e", 0.2585, 0.6955, 0.0529], ["O", "4e", 0.3626, 0.2083, 0.0536]], "relaxed_in": "r²SCAN", "before_relaxation": {"source": "a calculated one from the Alexandria database", "space_group": "P2_1/c", "cell": {"a": 5.569, "b": 5.733, "c": 9.681, "beta": 124.63}, "sites": [["Ca", "4e", 0.2675, 0.0559, 0.7516], ["Bi", "2a", 0, 0, 0], ["Ga", "2d", 0.5, 0, 0.5], ["O", "4e", 0.1515, 0.0414, 0.2583], ["O", "4e", 0.2614, 0.6941, 0.0558], ["O", "4e", 0.3669, 0.2087, 0.056]]}}, "notes_on_the_results": {"notes": ["Through its 8 O, Ca shares faces with 1 Bi and 1 Ga, edges with 4 Ca, 2 Bi and 2 Ga, and corners with 6 Ca, 1 Bi and 1 Ga. Through its 6 O, Bi shares faces with 2 Ca, edges with 4 Ca, and corners with 2 Ca and 6 Ga. Through its 6 O, Ga shares faces with 2 Ca, edges with 4 Ca, and corners with 2 Ca and 6 Bi.", "The formation energy is relative to fcc Ca, rhombohedral Bi, α-Ga and O₂ molecules.", "Another structure of this formula, one from the Materials Project in space group Fm-3m, lies 168 meV per atom above the crystal.", "No moments survive from a start with parallel spins.", "The band gap is indirect, from the zone-boundary point k = (0.5, 0.5, −0.5) to Γ. The least direct gap lies at Γ. Here k is in the reciprocal axes of the conventional cell."]}, "run_times": {"relaxation_and_ground_state": ["The learned potential PET-MAD, first guess at the structure, which DFT may not use (20 atoms): 11 s on 4 vCPUs (Intel Xeon).", "r²SCAN single point, 2 runs (20 atoms): 9 s (24 k-points) and 20 s (36 k-points, spin-polarised) on 4 vCPUs (AMD EPYC).", "r²SCAN single point (20 atoms, 150 k-points): 11 s on 16 vCPUs (AMD EPYC).", "r²SCAN relaxation (20 atoms, 36 k-points, 5 steps): 8 s on 16 vCPUs (AMD EPYC).", "r²SCAN single point with band energies (20 atoms, 36 k-points, bands at 92 k-points): 14 s on 16 vCPUs (AMD EPYC).", "r²SCAN single point with band energies (20 atoms, 36 k-points, bands at 10 k-points): 20 s on 4 vCPUs (AMD EPYC).", "r²SCAN+SOC single point with band energies (20 atoms, 24 k-points, bands at 14 k-points): 15 s on 16 vCPUs (AMD EPYC).", "Together these used 17 vCPU-minutes."]}}